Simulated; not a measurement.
{"formula": "Sb8Se3S9", "space_group": "P-1", "property": "core-level shift in X-ray photoemission", "of": {"line": "Se 3d", "reference": "2H-NbSe₂, in space group 194"}, "method": {"name": "r²SCAN without spin–orbit coupling, with a core electron taken out of one atom in a supercell of 80 atoms, and the valence electrons relaxed (ΔSCF). Our own script subtracts the reference crystal's result", "program": "VASP 6.6.1, with our DFT code and pydefect 0.10.1 for a charged supercell's images", "known_error": "In our tests on 31 lines of mostly covalent crystals with a gap and no oxygen or halogen, it missed the measured shifts by 0.3 eV on average, usually too high, and by about 0.9 in diamond, AlN and ZnS, while in ionic oxides most shifts were about 1 eV too high."}, "notes": ["The hole leaves the supercell charged. The screening part includes a correction of +0.14 eV for its periodic images, with the electrons' permittivity of 8.4 to 14.5 that our DFT code gives in r²SCAN.", "Counted from the valence band's top, as the known error's measurements of such crystals are too, a shift tells as much of that top as of the atom's charge. Counted from the Fermi level, as most spectra are, the line would lie higher by up to that top's real distance from the conduction band. The top is r²SCAN's, whose error differs between kinds of state, so a small shift between two crystals with unlike tops may be the functional's.", "The sites of Se are numbered as the structure lists them, and a value without a site is the mean over its atoms.", "A positive shift is a higher binding energy than the reference's. The initial-state part is from the level's depth in the ground state, and the screening part is positive where the hole is screened less well than in the reference. Satellites, vibrations and surfaces are left out.", "The level's depth is from the crystal's own cell, and the screening part from two runs of the supercell with the same settings, with the hole and without. There the hole's atom is a species of its own, and the others may have softer PAW files.", "The reference was calculated at its measured structure.", "The remaining notes are on the crystal's structure and ground state.", "The gap in r²SCAN+rVV10 is typically 20 to 30% too narrow, by our tests."], "values": {"binding_energy_from_the_valence_band_top_eV": 53.17, "binding_energy_shift_eV": 0.07, "initial_state_part_eV": -0.08, "screening_part_eV": 0.15, "binding_energy_from_the_valence_band_top_by_site_eV": {"Se1": 53.17, "Se2": 53.17, "Se3": 53.17}, "binding_energy_shift_by_site_eV": {"Se1": 0.07, "Se2": 0.07, "Se3": 0.07}, "initial_state_part_by_site_eV": {"Se1": -0.06, "Se2": -0.11, "Se3": -0.07}, "screening_part_by_site_eV": {"Se1": 0.13, "Se2": 0.19, "Se3": 0.15}, "counted_from": "the valence band's top", "reference_counted_from": "the Fermi level"}, "structure": {"cell": {"a": 7.746, "b": 11.295, "c": 12.222, "alpha": 90.31, "beta": 108.35, "gamma": 90}, "sites": [["Sb", "2i", 0.0511, 0.4671, 0.3536], ["Sb", "2i", 0.113, 0.3342, 0.9701], ["Sb", "2i", 0.1396, 0.8228, 0.5312], ["Sb", "2i", 0.2049, 0.96, 0.1508], ["Sb", "2i", 0.3083, 0.0334, 0.8532], ["Sb", "2i", 0.3606, 0.168, 0.473], ["Sb", "2i", 0.3928, 0.6721, 0.0293], ["Sb", "2i", 0.4448, 0.5336, 0.6462], ["Se", "2i", 0.0186, 0.1958, 0.7832], ["Se", "2i", 0.0961, 0.8691, 0.944], ["Se", "2i", 0.2711, 0.3048, 0.2863], ["S", "2i", 0.0633, 0.0613, 0.3783], ["S", "2i", 0.1461, 0.3757, 0.5458], ["S", "2i", 0.187, 0.5591, 0.1204], ["S", "2i", 0.2284, 0.6893, 0.7044], ["S", "2i", 0.3143, 0.4431, 0.8739], ["S", "2i", 0.3492, 0.6203, 0.4515], ["S", "2i", 0.3983, 0.1231, 0.0468], ["S", "2i", 0.4345, 0.9414, 0.6212], ["S", "2i", 0.4776, 0.8063, 0.2051]], "relaxed_in": "r²SCAN+rVV10", "starting_structure": "an ordered model of a disordered alloy, made by putting other elements into a structure from the Materials Project or the Crystallography Open Database and relaxing it with the learned potential PET-OMat"}, "ground_state": {"method": "r²SCAN+rVV10", "program": "our DFT code", "energy_above_hull_meV_per_atom": 4, "magnetic_order": "none"}, "run_times": {"this_property": ["Our DFT code, r²SCAN DFPT permittivity and Born charges with their ground state (40 atoms, 24 k-points, further k-points of its own for the field's response): 9.4 min on 16 vCPUs (AMD EPYC).", "pydefect, image-charge correction: 2 s on 4 vCPUs (AMD EPYC).", "Its runs, timed or not, include those on its reference."]}}